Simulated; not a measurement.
{"formula": "Cu6Zn3As4S12", "space_group": "R3", "property": "surface energy and band edges", "of": {"face": "(0 2 -2 1)", "terminations": ["CuS, with As at 0.45 Å beneath it as cut", "AsS, with As at 0.38 Å beneath it as cut"]}, "method": {"name": "r²SCAN on a slab", "program": "dft"}, "notes": ["The cut breaks 5.2 Cu–S (2.28 to 2.32 Å), 3.1 As–S (2.25 to 2.36 Å) and 1.0 Zn–S (2.37 Å) bonds per nm², for the two new faces together.", "The slab's two sides differ, so its energy and stress are their means, and any pair of numbers is in the order of the terminations.", "The slab is bare and stoichiometric. A learned potential (PET-OMat) chose its cut.", "The remaining notes are on the crystal's structure and ground state.", "r²SCAN puts Cu's and Ag's filled d levels too high, so such a compound's gap is typically 0.6 to 1.1 eV too narrow, and can close."], "caution": "Some of these results are doubtful; see the notes after them.", "values": {"mean_surface_energy_J_per_m2": null, "ionisation_energy_eV": null, "electron_affinity_eV": null}, "structure": {"cell": {"a": 13.43, "c": 9.141}, "sites": [["Cu", "9b", 0.037, 0.592, 0], ["Cu", "9b", 0.0526, 0.1674, 0.6776], ["Zn", "9b", 0.1067, 0.3584, 0.9963], ["As", "3a", 0, 0, 0.3121], ["As", "9b", 0.1629, 0.1168, 0.9969], ["S", "9b", 0.0311, 0.5977, 0.7501], ["S", "9b", 0.0453, 0.1694, 0.4274], ["S", "9b", 0.1052, 0.3551, 0.7393], ["S", "9b", 0.1921, 0.1317, 0.7541]], "relaxed_in": "r²SCAN", "starting_structure": "a calculated one from the Materials Cloud three-dimensional crystals database, as copied in the data set Massive Atomic Diversity", "slab": {"atoms": 125, "thickness_A": 24.5, "surface_cell": {"a": 9.86, "b": 9.86, "gamma": 94.2}}}, "ground_state": {"method": "r²SCAN", "program": "dft", "energy_above_hull_meV_per_atom": 32, "magnetic_order": "none"}, "notes_on_the_results": {"notes": ["As cut, the slab has an electric field inside, from a polar cut or from charge that passes between its sides, and it wasn't relaxed. Another termination of this face needn't have one. Such a field tilts a slab's levels, and makes its energy depend on its thickness. So its figures are unreliable, and none is given as a value."], "on_the_method": {"known_error": "None applies, since it gives no value."}}, "run_times": {"this_property": ["The learned potential PET-OMat, first guess at the structure, which DFT may not use (25 atoms): 10 s on 4 vCPUs (Intel Xeon).", "The learned potential PET-OMat, screening and relaxations of candidate slabs, 5 runs: from 66 s (at most 128 atoms, 1 face) to 7.5 min (at most 128 atoms, 13 faces) on 16 vCPUs (AMD EPYC), summing to 16 min.", "r²SCAN single point, 33 runs: from 18 s (50 atoms, 4 k-points, cell with vacuum) to 9.8 min (125 atoms, 35 k-points, cell with vacuum) on 16 vCPUs (AMD EPYC), summing to 1.8 h.", "r²SCAN single point, 4 runs (25 atoms): from 52 s (36 k-points) to 64 s (45 k-points) on 4 vCPUs (AMD EPYC), summing to 3.8 min.", "r²SCAN relaxation in a fixed cell, 13 runs (cell with vacuum): from 31 s (50 atoms, 4 k-points, 6 steps) to 11 min (125 atoms, 15 k-points, 6 steps) on 16 vCPUs (AMD EPYC), summing to 39 min.", "r²SCAN single point with band energies, 4 runs (cell with vacuum): from 2.2 min (75 atoms, 9 k-points, bands at 17 k-points) to 15 min (125 atoms, 35 k-points, bands at 17 k-points) on 16 vCPUs (AMD EPYC), summing to 25 min.", "r²SCAN single point with band energies, 2 runs (25 atoms, bands at 1 k-point): 23 s (3×3×3 k-mesh) and 29 s (28 k-points) on 4 vCPUs (AMD EPYC).", "HSE06 single point with band energies (25 atoms, 28 k-points, bands at 2 k-points): 2.0 min on 16 vCPUs (AMD EPYC).", "HSE06 single point, 5 runs (cell with vacuum): from 1.9 min (50 atoms, 4 k-points) to 8.7 min (75 atoms, 6 k-points) on 16 vCPUs (AMD EPYC), summing to 22 min.", "Together these used 57 vCPU-hours.", "These runs were for 8 cuts of its faces together."]}}